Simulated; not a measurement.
{"formula": "Pd2CuAu2", "space_group": "C2/m", "property": "optical response and colour of a metal", "method": {"name": "r²SCAN", "program": "dft", "known_error": "In our tests on 21 metals, its reflectance near 633 nm missed the measured one by 4 percentage points in the median, but by 19 to 28 in copper, TiN and AuAl₂, and in an earlier test by 38 in VN."}, "notes": ["The spectrum is that of independent particles, without local fields or spin–orbit coupling. The free electrons' damping isn't calculated, but taken as 0.1 eV. The transitions between bands are smeared by 0.1 eV, and their lifetimes, which would smooth peaks and dips, are left out.", "A reflectance is a flat surface's at normal incidence, and the colour is that of its mirror reflection in daylight. They and ε are means over polarisations. The film is free-standing and has that mean ε, and the sunlight is AM1.5G. The sphere is far smaller than the wavelength, and a value for a range is a mean over photon energy.", "r²SCAN puts the filled d bands of Cu and Au too high, so any transitions from them begin too low, in a true metal by some tenths of an eV.", "The lowest plasmon is taken as the first energy at which ε₁ rises through zero with an ε₂ under 2, or under 5 if that zero is sharp."], "values": {"unscreened_plasma_energy_of_free_electrons_eV": 6.25, "least_unscreened_plasma_energy_over_polarisations_eV": 5.91, "polarisation_of_plasmon_and_onset": "none, as they are those of the mean ε", "lowest_plasmon_eV": null, "interband_onset_eV": null, "reflectance_percent": {"450 nm": 54, "550 nm": 58, "633 nm": 62, "650 nm": 63}, "permittivity_at_633_nm": {"ε1": -8.2, "ε2": 16}, "interband_ε2": {"0.5 eV": 35, "0.75 eV": 30, "1 eV": 28, "1.25 eV": 25, "1.5 eV": 21, "2 eV": 15, "3 eV": 10, "5 eV": 5.2}, "plasmonic_quality_−ε1/ε2_at_633_nm": 0.52, "colour_CIELAB": {"L*": 81, "a*": 1, "b*": 4, "C*": 5}, "sunlight_absorbed_by_an_opaque_piece_percent": 34, "daylight_through_a_10_nm_film_percent": 29, "width_of_hyperbolic_range_eV": 0.0, "absorption_of_a_small_sphere_in_water_um2_per_um3": {"400 to 700 nm": 21, "700 to 1350 nm": 4.9}, "mean_interband_ε2_from_800_to_2500_nm": 28}, "structure": {"cell": {"a": 9.364, "b": 2.856, "c": 6.859, "beta": 123.34}, "sites": [["Pd", "4i", 0.406, 0, 0.6145], ["Cu", "2a", 0, 0, 0], ["Au", "4i", 0.2092, 0, 0.7994]], "relaxed_in": "r²SCAN", "starting_structure": "a calculated one from the Alexandria database"}, "ground_state": {"method": "r²SCAN", "program": "dft", "energy_above_hull_meV_per_atom": 42, "magnetic_order": "none"}, "notes_on_the_results": {"notes": ["The free electrons' plasma energy is 6.25 eV (6.5 along b, 6.3 at 18° from c and 5.9 at 15° from a). The mean ε₁ first rises through zero at 6.59 eV, but with an ε₂ of 3.7 that is too damped to count as a plasmon. With such a loss a zero counts only if its width is under a fifth of its energy, and this one's width is more than that energy. The mean ε has no plasmon up to 24 eV.", "The mean ε₂ of the transitions between bands is already over 1 at 0.3 eV, the lowest energy that is looked at, so no onset is given.", "The absorption of a small sphere of it in water has no strong, clear peak between 0.5 and 5 eV, but rises to 84 μm² per μm³ by 5 eV. The sphere's plasmon needs ε₁ near −3.5 and a small ε₂.", "From 6.21 eV to 7.01 eV, ε₁ is negative for one polarisation and positive for another. But to count as hyperbolic it has to be larger in size than ε₂ in both, and no such range is 0.05 eV wide. Within that stretch it comes nearest at 6.80 eV, where ε is −0.18 + 3.7i along b and 0.37 + 3.4i nearly perpendicular to the ab plane."]}, "run_times": {"this_property": ["r²SCAN single point with independent-particle optics (5 atoms, 800 k-points, 83 bands, k·p interpolation between the k-points): 3.4 min on 4 vCPUs (Intel Xeon)."]}}